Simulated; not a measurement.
{"formula": "Na7Co2O6", "space_group": "C2/c", "property": "relaxed structure and ground state", "method": {"name": "optB86b-vdW", "program": "VASP 6.6.1", "in_general": "The crystal is relaxed with density functional theory in VASP, a plane-wave PAW code, using optB86b-vdW, a nonlocal van der Waals functional, with spin. DFT starts from a learned potential's guess (PET-MAD or PET-OMat) where that lies near the starting structure, and from the starting structure too where the guess goes far. A few collinear magnetic orders are tried wherever a moment survives, and the relaxation keeps the starting symmetry unless such an order lowers it. All this is at 0 K, for perfectly ordered crystals, without zero-point energy, spin–orbit coupling or a Hubbard U. VASP gives the energies, forces and stresses, and our own optimiser moves the atoms and the cell, with the stress corrected for the finite cutoff.", "caveats": ["This functional's exchange is a GGA's, which makes a magnetic insulator's gap far too narrow, or closes it. In our test rev-vdW-DF2 gave NiCl₂ 1.0 eV, where HSE06 gave 4.2.", "The ground state's runs didn't search the filling of the open d or f shell, so a state of lower energy, perhaps with a gap, may have been missed."]}, "notes": ["This functional's exchange is a GGA's, which makes a magnetic insulator's gap far too narrow, or closes it. In our test rev-vdW-DF2 gave NiCl₂ 1.0 eV, where HSE06 gave 4.2."], "structure": {"cell": {"a": 14.717, "b": 5.723, "c": 10.513, "beta": 105.55}, "sites": [["Na", "4e", 0, 0.0759, 0.25], ["Na", "8f", 0.0588, 0.3599, 0.6475], ["Na", "8f", 0.168, 0.4093, 0.4052], ["Na", "8f", 0.2255, 0.0348, 0.808], ["Co", "8f", 0.1253, 0.1135, 0.0382], ["O", "8f", 0.0955, 0.2292, 0.8742], ["O", "8f", 0.1202, 0.2719, 0.1875], ["O", "8f", 0.1759, 0.1746, 0.5845]], "relaxed_in": "optB86b-vdW", "starting_structure": "a measured one from the Crystallography Open Database", "before_relaxation": {"space_group": "C2/c", "cell": {"a": 14.603, "b": 5.813, "c": 10.586, "beta": 104.97}, "sites": [["Na", "4e", 0, 0.0718, 0.25], ["Na", "8f", 0.0603, 0.3633, 0.6507], ["Na", "8f", 0.167, 0.4054, 0.4053], ["Na", "8f", 0.2239, 0.0334, 0.806], ["Co", "8f", 0.1238, 0.1159, 0.039], ["O", "8f", 0.0958, 0.2322, 0.8764], ["O", "8f", 0.1205, 0.2742, 0.1872], ["O", "8f", 0.1733, 0.1696, 0.5803]]}}, "values": {"volume_Å3_per_atom": 14.22, "density_g_per_cm3": 2.92, "formation_energy_eV_per_atom": -1.361, "band_gap_eV": 0.0, "magnetic_order": "antiferromagnetic", "net_spin_moment_μB_per_formula_unit": 0.0, "largest_atomic_spin_moment_μB": 2.35}, "measured": ["Measured at an unlisted temperature: a = 14.603 Å, b = 5.813 Å, c = 10.586 Å and β = 104.97° (Sofin et al., Solid State Sciences 6, 1163, 2004; COD 1534980). The relaxed volume is 1.7% smaller. In the measured cell, the relaxed fractional coordinates put every atom within 0.06 Å of its measured place."], "notes_on_the_results": {"notes": ["Relaxed Na₇Co₂O₆: space group C2/c, 30 atoms in the primitive cell, 14.22 Å³ per atom, 2.92 g/cm³", "Neighbours: Na1 has 4 O (2 at 2.33 and 2 at 2.40 Å) [NaO₄, with angles of 86, 97, 123 and 125°]. Na2 and Na3 have 4 O at 2.27 to 2.42 Å [NaO₄, with angles of 87 to 130°]. Na4 has 5 O at 2.40 to 2.60 Å [distorted NaO₅ square pyramid]. Co has 3 O (1 at 1.79, 1 at 1.82 and 1 at 1.83 Å) [CoO₃ trigonal plane]. O1, O2 and O3 have 1 Co at 1.79 to 1.83 Å and 5 Na at 2.27 to 2.60 Å. The shortest Na–Na distance is 2.94 Å, Na–Co 2.95 Å and Co–Co 3.79 Å.", "Formation energy: −1.361 eV per atom, from bcc Na (space group Im-3m), ferromagnetic hcp Co (space group P6_3/mmc) and O₂ molecules.", "Magnetism: antiferromagnetic, with no net moment. Spins are opposed in all of the Co–Co pairs at 3.79 Å and in all at 4.26 Å. The spins form alternating (010) layers, 1.3 to 1.6 Å apart. The moments within atomic spheres, whose radii are about 0.4 of each atom's shortest bond and so grow with it, are Co ±2.35, O1 ±0.27, O2 ±0.26, O3 ±0.27 μB.", "This is the lowest state found from ten collinear starts. On the structure relaxed from parallel spins, rougher runs with fewer k-points give the states these energies in meV per Co, by the share of Co–Co pairs that are opposed: this order (all at 3.79 Å, all at 4.26 Å and all at 5.41 Å), −9.3; all at 3.79 Å, none at 4.26 Å and none at 5.41 Å, −7.6; none at 3.79 Å, all at 4.26 Å and all at 5.41 Å, −5.6; all at 3.79 Å, none at 4.26 Å and all at 5.41 Å, −2.0; parallel, 0. With the full k-points, and relaxed only where that promised a gain, this state lies 9.3 meV per Co below parallel spins. Relaxing this order promised next to no gain, so its structure is the one to which the parallel start relaxed. The list leaves out further states, from −0.6 up.", "Band gap (optB86b-vdW): none, or under 0.05 eV. Its Fermi level lies less than 0.1 eV above a gap of about 0.6 eV, with 2 electrons between them for every 30 atoms. The density of states at the Fermi level, averaged over about 0.1 eV, is 0.64 per eV per atom."]}, "run_times": {"this_calculation": ["The learned potential PET-OMat, first guess at the structure, which DFT may not use (30 atoms): 11 s on 4 vCPUs (AMD EPYC).", "VASP, optB86b-vdW single point, 13 runs: from 3.3 min (30 atoms, 60 k-points, light settings) to 30 min (60 atoms, 30 k-points, spin-polarised, light settings) on 32 vCPUs, summing to 2.7 h.", "The learned potential PET-OMat, finite-difference Hessian to precondition DFT's relaxation (30 atoms): 9 s on 4 vCPUs (Intel Xeon).", "VASP, optB86b-vdW relaxation (30 atoms, 50 k-points, spin-polarised, 6 steps): 33 min on 32 vCPUs (AMD EPYC).", "VASP, optB86b-vdW single point with band energies (30 atoms, 120 k-points, bands at 88 k-points, spin-polarised): 49 min on 32 vCPUs (Intel Xeon).", "Together these used 130 vCPU-hours."]}}